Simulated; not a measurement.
{"film": "amorphous In–Ga–Zn oxide (In:Ga:Zn = 1:3:6)", "defect": "one added H", "method": "Plane-wave PAW DFT in VASP 6.6.1, with the potentials In_d, Ga_d_GW, Zn, O and H, at 450 eV, in a periodic amorphous cell of about 72 metal atoms, made self-consistent at the one k-point (¼, ¼, ¼). Each run begins with a rough one in PBEsol, which in a charged cell gives a BRMIX warning, as it starts from neutral atoms. Every run is a single point at a structure that r²SCAN relaxed in our DFT code, in a cell that a learned potential had quenched. A defect's structure is a minimum from a search about one site. It needn't be the lowest there, nor its charge the stable one. The cell has one defect for about 100 O, and a uniform background cancels any charge. Its O are matched to the perfect film's by the least movement, which also names any vacant site, and a distance from the defect is from the nearest of that site and its H. r²SCAN and LAK are meta-GGAs, and HSE06 is a screened hybrid. A shift is a core electron's binding energy, as XPS sees it, less its element's mean in the perfect cell. An initial-state shift has no hole, and is that of the depth of r²SCAN's 1s level, for the metals too. A shift with the hole comes from the cost in total energy of taking an electron from one atom's O 1s, In 3d, Ga 2p or Zn 2p shell and out of the cell, while the valence electrons relax, without spin, and the atoms and the other core electrons are held. That cost less the 1s level's depth is set against its mean over eight O, or two atoms of that metal, drawn at random from the perfect cell, and the difference is added to the initial-state shift. A defect's cell is aligned with the perfect one on the levels of the half of the atoms that lie furthest from the defect. The atoms described are any hydroxyl's O, the nearest metal to any H on metal and, where electrons are trapped, the nearby metal or pair of metals whose spheres gain most s electrons in r²SCAN. Beside an H, those must also match the metals that hold the electrons in our DFT code. If that leaves no O or no metal, the most changed one is added, which is that within 4 Å whose 1s level the defect moves most, up or down. In, Ga and Zn count as bonded to O within 2.65, 2.35 and 2.5 Å, and to H within 2.45, 2.2 and 2.25, and H to O within 1.3.", "film's_making": "The film is modelled by 8 cubic, periodic and stoichiometric cells of 154 atoms, with no surface and no hydrogen of their own. A learned potential cooled each from a melt, at 10 K/ps from 1,900 to 700 K, at no pressure. r²SCAN relaxed the cells to zero pressure, though a cube keeps a shear stress of about 1 GPa, and aged them: it put a vacancy (neutral, and +2) or a proton at each O, or a hydride beside each metal atom, relaxed, undid that and relaxed again, and kept any form that was over 0.04 eV lower with no O–O or metal–metal bond. A wider search can still find lower ones. A sputtered or ALD film isn't made so, and its structure may differ.", "known_errors": "An initial-state shift can have the wrong sign beside a defect: in our first 450 or so defects, r²SCAN's hole added 0.4 to 1.0 eV at a hydroxyl, and took 0.3 to 1.0 eV from a metal with trapped electrons, 0.2 ± 0.1 from a hydride's metal and 0.1 ± 0.2 from an O beside a vacancy. Beside a charged defect that was alone, with no free carriers, the shifts would be roughly 0.2 eV higher for each positive charge and lower for each negative one, which can be 100% of them, and that isn't added. The few drawn atoms leave the zero of the shifts with a hole unsure by about 0.04 eV, or 8% of a shift of 0.5 eV. In five defects' cells, a cutoff of 600 eV or four k-points moved r²SCAN's shifts by at most 0.01 eV, or 2% of their mean size. Between gases, such shifts were within about 5% of those of PySCF with all electrons, though each metal had only two or three gases. No larger cell was tried, and no second code has repeated a film.", "lab_check": "Against hydroxyls' measured O 1s shifts in eight crystalline hydroxides and oxyhydroxides, r²SCAN's were 14% (0.16 eV) off on average, mostly too small, which passes our bar of 25%. LAK's and HSE06's were 12% off. In amorphous InGaZnO₄, ZnGa₂O₄ and ZnAl₂O₄, seven separations of O 1s from a metal's line, less the same in that metal's own oxide, were 92% (0.23 eV) off in r²SCAN, which misses that bar, though the sources themselves scatter by 0.1 to 0.3 eV. The shifts of metal–metal bonds in GaSe and InSe had the right sign and were 33% too small, but are too few for a test. No shift at a vacancy or a hydride was checked.", "series": "XPS shifts: added H atoms in amorphous In–Ga–Zn oxide (In:Ga:Zn = 1:3:6)", "cell": {"name": "cell 2, site 146", "atoms_with_no_defect": "In7 Ga21 Zn42 O84", "side_Å": 12.38, "film's_density_g/cm³": 5.44}, "charge": "−1", "hydrogen_is": "a hydroxyl", "atoms_within_4_Å_of_the_defect_or_described_below,_by_their_numbers_in_this_cell,_xyz_in_Å": "H 154: 0.00 0.00 0.00; O 71: -0.72 0.28 -0.62; O 113: 1.13 -0.38 1.10; Zn 64: -2.32 0.06 0.54; Zn 45: 2.05 -1.25 -0.40; Zn 53: -0.21 0.47 -2.55; Ga 8: -0.92 2.47 -0.41; Ga 11: 0.29 -1.11 2.55; In 1: 2.11 1.53 1.03; O 99: 0.94 2.63 -0.31; O 70: 1.45 -0.86 -2.26; O 146: -1.96 1.94 1.01; O 136: -1.49 -0.53 2.49; O 149: 3.39 0.25 -0.32; O 141: -1.36 2.34 -2.23; O 150: 1.95 -3.11 -0.05; Zn 48: -1.87 1.35 2.92; Zn 62: 2.93 0.67 -2.24; Zn 67: -2.06 -3.02 -0.87; O 106: -0.13 -2.94 2.36; O 72: 1.33 1.73 -3.11; O 104: -1.92 -0.14 -3.31; O 110: -3.74 0.71 -0.90; O 98: 1.69 1.87 3.02; In 0: -4.17 -1.50 -0.67", "about_this_form": ["A wider search in r²SCAN has since found a lower form at this site and charge.", "Its H is bonded as at charge +1, and metals nearby trap the two further electrons. Except in Ga-rich films with no In, such forms nearly always lie over their site's form at +1 in HSE06, even with the Fermi level at the conduction edge.", "The film doesn't go back once this defect is undone, so its changes include a lasting rearrangement."], "atoms": [{"line": "O 1s of atom 71", "is": "a hydroxyl's O", "neighbours_(and_how_many_O_each_metal_has)": "Zn at 1.99 Å (5 O), Zn at 2.00 Å (5 O), Ga at 2.21 Å (5 O); H at 0.989 Å", "from_the_defect_Å": 0.99, "in_the_perfect_film": "Zn at 1.86 Å (3 O), Zn at 1.87 Å (4 O), In at 2.16 Å (5 O)", "moved_from_there_Å": 2.23, "initial-state_shift_in_r²SCAN_eV": 0.01, "of_which_the_change_from_the_perfect_film_eV": -0.2, "shift_with_the_hole_eV": {"r²SCAN": 0.47, "LAK": 0.54, "HSE06": 0.45}}, {"line": "In 3d of atom 0", "is": "a metal with a share of the trapped electrons", "neighbours": "O at 2.09, 2.20, 2.20 and 2.26 Å; nearest metal Zn at 2.61 Å", "from_the_defect_Å": 4.48, "in_the_perfect_film": "O at 2.08, 2.12, 2.14, 2.16 and 2.19 Å; nearest metal Zn at 3.17 Å", "moved_from_there_Å": 0.33, "s_electrons_gained_in_r²SCAN": 0.12, "initial-state_shift_in_r²SCAN_eV": 0.36, "of_which_the_change_from_the_perfect_film_eV": 0.41, "shift_with_the_hole_eV": {"r²SCAN": -0.21, "LAK": -0.23, "HSE06": -0.27}}, {"line": "Zn 2p of atom 67", "is": "a metal with a share of the trapped electrons", "neighbours": "O at 1.91 and 1.97 Å; nearest metal In at 2.61 Å", "from_the_defect_Å": 3.76, "in_the_perfect_film": "O at 1.85, 1.86 and 1.93 Å; nearest metal Zn at 2.83 Å", "moved_from_there_Å": 0.48, "s_electrons_gained_in_r²SCAN": 0.06, "initial-state_shift_in_r²SCAN_eV": 1.25, "of_which_the_change_from_the_perfect_film_eV": 0.6, "shift_with_the_hole_eV": {"r²SCAN": 0.37, "LAK": 0.29, "HSE06": 0.38}}], "other_atoms_within_4_Å": {"columns": "the atom (and its neighbours), its distance from the defect in Å, its initial-state shift in r²SCAN, and the change in that from the perfect film, in eV", "rows": ["O 113 (InGaZn, was InGaZn2) 1.62 0.04 -0.52", "Zn 64 (5 O, was 4 O) 2.38 0.20 -0.17", "Zn 45 (4 O) 2.43 0.07 -0.07", "Zn 53 (5 O, was 4 O) 2.60 -0.13 -0.74", "Ga 8 (5 O, was 4 O) 2.67 -0.13 -0.08", "Ga 11 (4 O) 2.80 -0.08 -0.13", "In 1 (5 O) 2.80 0.11 -0.11", "O 99 (InGa2) 2.81 0.39 -0.16", "O 70 (InZn3) 2.82 0.14 -0.33", "O 146 (GaZn3, was GaZn2) 2.94 -0.47 -0.25", "O 136 (GaZn3) 2.95 0.35 0.10", "O 149 (InGaZn2) 3.41 0.01 -0.20", "O 141 (GaZn3) 3.51 -0.36 -0.41", "O 150 (GaZn2) 3.68 0.31 -0.03", "Zn 48 (4 O) 3.72 0.02 0.11", "Zn 62 (5 O) 3.74 -0.07 -0.17", "O 106 (Ga2Zn) 3.77 0.45 0.08", "O 72 (Ga2Zn2) 3.80 0.45 -0.12", "O 104 (GaZn3) 3.83 -0.01 -0.18", "O 110 (InGaZn2, was InGaZn) 3.91 -0.01 0.42", "O 98 (InGaZn) 3.93 -0.42 -0.08"]}, "initial-state_shifts_in_r²SCAN_of_the_cell's_83_O_other_than_a_hydroxyl's": {"mean_change_from_the_perfect_film_of_the_13_within_4_Å_eV": -0.13, "greatest_eV": {"here": 0.92, "at_the_same_sites_in_the_perfect_film": 0.78}, "number_over_+0.8_eV": {"here": 1, "at_the_same_sites_in_the_perfect_film": 0}}, "rough_addition_to_the_shifts_beside_the_defect_if_it_were_alone,_with_no_background_or_free_carriers,_as_a_point_charge_in_the_film's_calculated_static_permittivity_eV": -0.24, "mean_seconds_for_one_hole_on_16_vCPUs,_with_the_last_two_starting_from_r²SCAN's_orbitals": {"the start in PBEsol": 193, "r²SCAN": 257, "LAK": 315, "HSE06": 2173}, "run_times": ["r²SCAN ground state, with core levels and field gradients, in VASP, 2 runs (154 to 155 atoms): 357 to 490 s each on 16 vCPUs (AMD EPYC, Intel Xeon).", "single points with a core hole in r²SCAN, then LAK, then HSE06, in VASP, 3 runs (155 atoms): 1,970 to 3,489 s each on 16 vCPUs (AMD EPYC, Intel Xeon).", "LAK ground state, with core levels and field gradients, in VASP (155 atoms): 778 s on 16 vCPUs (Intel Xeon).", "HSE06 ground state, with core levels and field gradients, in VASP (155 atoms): 3,039 s on 16 vCPUs (Intel Xeon)."]}